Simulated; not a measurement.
{"series": "Ru(cyclo[C(CHCH3)CHCHCHCHCH])* → Ru* + cyclo[C(CHCH3)CHCHCHCHCH]*, on the clean faces of conductors", "what_changes": "the face", "about": "These values are gathered from the members' own records, and the series may have further members that aren't given here. A pair of members is compared in the methods that have both. The methods disagree on it if two put it in opposite orders, each by more than any stated margin, and it's otherwise too close to tell if one is within that margin. Signs are counted likewise. A percentage is null where the mean size is within the margin. Agreement between methods doesn't show that they're right.", "quantities": [{"quantity": "the reaction's energy, in eV", "methods_and_checks": ["Plane-wave PAW DFT. rev-vdW-DF2 made the structures and vibrations, from starts that learned potentials proposed, and r²SCAN+rVV10, optB88-vdW and RPBE are single points on those structures. optB88-vdW is close kin to rev-vdW-DF2, so their agreement shows little, and RPBE has no dispersion, so it binds large fragments too weakly. A star marks what is adsorbed. Each fragment is alone in its cell on a clean face, where a film that grows is crowded and rough. Energies are electronic, with no zero-point energy unless they say so. Against 9 binding energies of H, O and small molecules on Ru, Rh and Ir, derived from measurements, the mean absolute error was 0.33 eV (29% of the mean size) in rev-vdW-DF2, 0.49 (43%) in r²SCAN+rVV10, 0.33 (29%) in optB88-vdW and 0.29 (25%) in RPBE. In rev-vdW-DF2, all of them were too strong. RPBE's error is mostly that of NH₃ and two alkanes, which it binds too weakly or not at all. In rev-vdW-DF2, 7 differences between them of over 0.2 eV (0.61 on average) were 25% off, and 100% had the right sign. So rev-vdW-DF2 missed our pass mark (0.2 eV and 25%, with differences under 50% off and 85% right in sign). Trends between faces are barely tested. No measured case had a halogen, a precursor or a large ligand, or was on Mo or a compound. In all 26 whole reactions that were checked against tabulated enthalpies (of metal halides, carbonyls and RuO₄), all four methods put the way from the gaseous precursor to the film too far uphill, by a mean 1.6 to 1.9 eV a molecule (47% to 57% of the mean size). Their spread doesn't show this error, and how it's shared among the steps is unknown."], "members": [{"member": "Ru(0001)", "note": "Ru(cyclo[C(CHCH3)CHCHCHCHCH])* has a ring that lies on the slab, and holds its Ru by only one carbon, so it's well on the way to splitting.", "rev-vdW-DF2": -0.45, "r²SCAN+rVV10": -0.46, "optB88-vdW": -0.46, "RPBE": -0.41}, {"member": "Ru(10-11)", "note": "Ru(cyclo[C(CHCH3)CHCHCHCHCH])* has a ring that lies on the slab, and holds its Ru by only one carbon, so it's well on the way to splitting.", "rev-vdW-DF2": -0.2, "r²SCAN+rVV10": -0.17, "optB88-vdW": -0.23, "RPBE": -0.14}], "agreement": {"margin": 0.05, "all methods but RPBE": {"on_each_member's_sign": {"agree": 2, "disagree": 0}, "on_each_pair's_order": {"agree": 1, "disagree": 0}}, "all methods": {"on_each_member's_sign": {"agree": 2, "disagree": 0}, "on_each_pair's_order": {"agree": 1, "disagree": 0}}, "r²SCAN+rVV10 against rev-vdW-DF2": {"on_each_member's_sign": {"agree": 2, "disagree": 0}, "on_each_pair's_order": {"agree": 1, "disagree": 0}, "mean_difference": 0.01, "mean_absolute_difference_as_percent_of_the_mean_size": 6.2, "mean_absolute_difference_in_changes_between_members_as_percent_of_their_mean_size": 16.0}, "optB88-vdW against rev-vdW-DF2": {"on_each_member's_sign": {"agree": 2, "disagree": 0}, "on_each_pair's_order": {"agree": 1, "disagree": 0}, "mean_difference": -0.02, "mean_absolute_difference_as_percent_of_the_mean_size": 6.2, "mean_absolute_difference_in_changes_between_members_as_percent_of_their_mean_size": 8.0}, "RPBE against rev-vdW-DF2": {"on_each_member's_sign": {"agree": 2, "disagree": 0}, "on_each_pair's_order": {"agree": 1, "disagree": 0}, "mean_difference": 0.05, "mean_absolute_difference_as_percent_of_the_mean_size": 15.4, "mean_absolute_difference_in_changes_between_members_as_percent_of_their_mean_size": 8.0}}}, {"quantity": "the barrier, as the rise from the reactants to the highest of them, the top and the products, in eV", "methods_and_checks": ["Plane-wave PAW DFT. rev-vdW-DF2 made the structures and vibrations, from starts that learned potentials proposed, and r²SCAN+rVV10, optB88-vdW and RPBE are single points on those structures. optB88-vdW is close kin to rev-vdW-DF2, so their agreement shows little, and RPBE has no dispersion, so it binds large fragments too weakly. A star marks what is adsorbed. Each fragment is alone in its cell on a clean face, where a film that grows is crowded and rough. Energies are electronic, with no zero-point energy unless they say so. Against 15 barriers of small molecules on Ru, Rh, Ir and NiAl, derived from measurements (three are those of functionals that match molecular beams, one of them RPBE), the mean absolute error was 0.41 eV (46% of the mean size) in rev-vdW-DF2, 0.50 (55%) in r²SCAN+rVV10, 0.35 (39%) in optB88-vdW and 0.16 (18%) in RPBE. On average rev-vdW-DF2 put the 7 from the gas 0.56 eV (77%) too low, the 5 splittings on the surface 0.29 eV (31%) too low and the 3 recombinations 0.28 eV (22%) too high. In rev-vdW-DF2, 29 differences between them of over 0.2 eV (0.87 on average) were 58% off, and 86% had the right sign. So rev-vdW-DF2 missed our pass mark (0.2 eV and 25%, with differences under 50% off and 85% right in sign). RPBE met it. Trends between faces are barely tested. No measured case had a halogen, a precursor or a large ligand, or was on Mo or a silicide. In all 26 whole reactions that were checked against tabulated enthalpies (of metal halides, carbonyls and RuO₄), all four methods put the way from the gaseous precursor to the film too far uphill, by a mean 1.6 to 1.9 eV a molecule (47% to 57% of the mean size). Their spread doesn't show this error, and how it's shared among the steps is unknown."], "members": [{"member": "Ru(0001)", "note": "Ru(cyclo[C(CHCH3)CHCHCHCHCH])* has a ring that lies on the slab, and holds its Ru by only one carbon, so it's well on the way to splitting.", "rev-vdW-DF2": 0.36, "r²SCAN+rVV10": 0.42, "optB88-vdW": 0.36, "RPBE": 0.44}, {"member": "Ru(10-11)", "note": "Ru(cyclo[C(CHCH3)CHCHCHCHCH])* has a ring that lies on the slab, and holds its Ru by only one carbon, so it's well on the way to splitting. ", "r²SCAN+rVV10": 1.2, "optB88-vdW": 1.08, "RPBE": 1.24}]}]}